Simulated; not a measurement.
{"material": "amorphous Zr₀.₆Hf₀.₄O₂ on monolayer MoS₂", "family": "amorphous insulators on monolayer channels", "design": {"channel": "MoS2", "host": "Zr", "guest": "Hf", "share": 0.4, "nitrogen": 0}, "what": "one cell of amorphous Zr₀.₆Hf₀.₄O₂", "formula": "Hf13Zr20O66", "method": "Quenched from the melt with the learned potential PET-MAD, which also gave the vibrations, and relaxed with its cell in r²SCAN (our DFT code). The gap with vibrations is from one snapshot, so its difference from the gap at rest is noisy. A gap is at Γ. It passes over one filled level for every 20 anions, and up to as many empty ones that are spread over fewer than ten atoms. The optical permittivity is from r²SCAN in VASP.", "check_against_measurements": {"summary": "This method failed its check, against 20 barriers for holes by photoemission on MoS₂ and WS₂ of one or more layers. A change of insulator was 1.31 eV off (root mean square), where 0.5 was allowed and predicting no change gives 1.28. The values were 1.0 eV off, and the worst, one each of TiO₂ and ZnO, 2.5 eV. Three changes of channel on silica were 0.95 eV off, against 0.57. Six conduction edges by internal photoemission were from 0.4 eV too low to 1.4 eV too high. These figures are from before hydrogen was tethered to the anions in the melt. The channel's gap, which the barrier for electrons subtracts, is unchecked, as are the density, the permittivity and the bonds.", "properties": {}}, "caveats": ["By our own rule, a cell is partly crystallised if its cations' strongest Bragg peak is over half a perfect crystal's. Glassy ones have 0.15 to 0.4 of it, and some lie between.", "The hybrid's gaps of these glasses can miss those of real films by about 2 eV either way. Silica's is 9.9 eV against a measured 8.9 (Afanas'ev and Stesmans, 2000)."], "quench_ps": 14.1, "partly_crystallised": false, "density_g_cm3": 6.916, "optical_permittivity_zz": 4.466, "gap_ev": {"r2scan": 4.191, "hse06": 5.279, "dielectric_dependent_pbe0": 5.797, "dielectric_dependent_pbe0_with_vibrations": 5.597}, "cations": {"Hf": {"anions_around": 6.462, "median_bond_angstrom": 2.12}, "Zr": {"anions_around": 6.45, "median_bond_angstrom": 2.124}}, "largest_force_left_ev_angstrom": 0.02, "structure_from_learned_potential": {"lattice_angstrom": [[10.77, 0.0, 0.0], [0.0, 10.77, 0.0], [0.0, 0.0, 10.77]], "sites_fractional": [["O", 0.2496, 0.3451, 0.4935], ["Zr", 0.8268, 0.5769, 0.7487], ["O", 0.866, 0.3544, 0.0983], ["O", 0.1378, 0.2908, 0.1671], ["Zr", 0.5187, 0.2356, 0.2744], ["Zr", 0.0373, 0.7822, 0.8169], ["O", 0.0426, 0.31, 0.3955], ["Zr", 0.0508, 0.8912, 0.1127], ["O", 0.4634, 0.2016, 0.9464], ["O", 0.5984, 0.6797, 0.3457], ["Hf", 0.2284, 0.2569, 0.3307], ["O", 0.1208, 0.0662, 0.0779], ["O", 0.8735, 0.1185, 0.0338], ["O", 0.4731, 0.6875, 0.1184], ["O", 0.1483, 0.8399, 0.266], ["Hf", 0.897, 0.8082, 0.5408], ["Hf", 0.5778, 0.0938, 0.8415], ["Zr", 0.024, 0.237, 0.0168], ["O", 0.5887, 0.9429, 0.5668], ["Zr", 0.5743, 0.5915, 0.966], ["O", 0.6217, 0.4257, 0.5948], ["O", 0.6143, 0.0782, 0.3254], ["O", 0.4926, 0.7673, 0.8902], ["Hf", 0.4357, 0.0689, 0.5843], ["O", 0.9432, 0.8936, 0.9472], ["O", 0.4571, 0.9674, 0.7625], ["O", 0.0101, 0.1604, 0.8406], ["O", 0.3991, 0.5534, 0.45], ["O", 0.9414, 0.7072, 0.3896], ["O", 0.1648, 0.3612, 0.7351], ["O", 0.7652, 0.4936, 0.9368], ["O", 0.9588, 0.7109, 0.1406], ["Hf", 0.1788, 0.1622, 0.7357], ["O", 0.0593, 0.4434, 0.9923], ["O", 0.1633, 0.8023, 0.974], ["O", 0.3329, 0.4985, 0.973], ["O", 0.6534, 0.2274, 0.1447], ["O", 0.2499, 0.0283, 0.5983], ["O", 0.6533, 0.8849, 0.2145], ["Zr", 0.2111, 0.4617, 0.1107], ["Zr", 0.3633, 0.3667, 0.8431], ["Hf", 0.1155, 0.6563, 0.3373], ["Hf", 0.9015, 0.3762, 0.2897], ["O", 0.8203, 0.1417, 0.5644], ["O", 0.7051, 0.7118, 0.0591], ["O", 0.562, 0.4098, 0.36], ["Zr", 0.0728, 0.3903, 0.582], ["O", 0.3568, 0.3828, 0.2345], ["Zr", 0.5765, 0.8899, 0.3925], ["Zr", 0.5882, 0.8108, 0.715], ["O", 0.9448, 0.9116, 0.7122], ["O", 0.128, 0.5514, 0.5022], ["O", 0.8857, 0.4075, 0.693], ["O", 0.3979, 0.9546, 0.4187], ["O", 0.4335, 0.2097, 0.448], ["O", 0.146, 0.0951, 0.3525], ["O", 0.5826, 0.1736, 0.6674], ["Zr", 0.2975, 0.6425, 0.5974], ["Hf", 0.5602, 0.8487, 0.0592], ["O", 0.3601, 0.2219, 0.7002], ["O", 0.0403, 0.5044, 0.2313], ["O", 0.6471, 0.0136, 0.0122], ["Hf", 0.4581, 0.5556, 0.2559], ["O", 0.4498, 0.7411, 0.62], ["O", 0.2194, 0.7566, 0.4704], ["O", 0.8185, 0.3923, 0.4574], ["O", 0.94, 0.6413, 0.8898], ["Hf", 0.2086, 0.937, 0.4296], ["Zr", 0.7416, 0.2818, 0.6437], ["O", 0.2173, 0.7495, 0.7432], ["O", 0.7967, 0.5458, 0.2656], ["O", 0.0154, 0.9421, 0.4781], ["O", 0.2251, 0.254, 0.9362], ["O", 0.3614, 0.1495, 0.2111], ["Zr", 0.6933, 0.5344, 0.4463], ["O", 0.8862, 0.9258, 0.2062], ["Zr", 0.868, 0.0313, 0.8535], ["O", 0.7644, 0.8573, 0.4179], ["Zr", 0.3155, 0.8558, 0.8719], ["O", 0.7479, 0.6669, 0.5799], ["O", 0.55, 0.4175, 0.8727], ["O", 0.5767, 0.4653, 0.1105], ["O", 0.2369, 0.0216, 0.8571], ["O", 0.3926, 0.9399, 0.0351], ["Zr", 0.3032, 0.1098, 0.0361], ["Hf", 0.8002, 0.7505, 0.2461], ["Zr", 0.4329, 0.3875, 0.5346], ["Hf", 0.6778, 0.3369, 0.9966], ["O", 0.9685, 0.6776, 0.6645], ["Hf", 0.7538, 0.0624, 0.1794], ["O", 0.7046, 0.953, 0.7889], ["O", 0.3715, 0.4856, 0.6881], ["O", 0.6658, 0.6579, 0.7995], ["O", 0.8647, 0.1808, 0.2916], ["O", 0.2662, 0.6006, 0.2288], ["Zr", 0.9651, 0.1228, 0.4472], ["O", 0.059, 0.1941, 0.5957], ["Zr", 0.9141, 0.5466, 0.0544], ["O", 0.7336, 0.217, 0.846]]}, "structure_after_r2scan": {"lattice_angstrom": [[10.567, 0.182, 0.03], [0.182, 10.656, -0.17], [0.03, -0.17, 11.096]], "sites_fractional": [["O", 0.2405, 0.3185, 0.4965], ["Zr", 0.8321, 0.578, 0.7432], ["O", 0.8554, 0.3763, 0.1066], ["O", 0.1098, 0.3009, 0.1814], ["Zr", 0.5153, 0.2421, 0.2845], ["Zr", 0.0455, 0.7825, 0.8215], ["O", 0.0153, 0.3241, 0.4098], ["Zr", 0.0707, 0.891, 0.116], ["O", 0.4507, 0.189, 0.9393], ["O", 0.5545, 0.6822, 0.3474], ["Hf", 0.2134, 0.2615, 0.3248], ["O", 0.1226, 0.0717, 0.0799], ["O", 0.8601, 0.1492, 0.037], ["O", 0.4881, 0.6885, 0.0998], ["O", 0.156, 0.8362, 0.2741], ["Hf", 0.902, 0.8161, 0.5539], ["Hf", 0.5713, 0.0758, 0.8422], ["Zr", 0.0206, 0.2531, 0.0228], ["O", 0.5818, 0.9253, 0.5557], ["Zr", 0.5602, 0.5726, 0.9352], ["O", 0.6055, 0.4011, 0.5927], ["O", 0.6139, 0.0656, 0.3074], ["O", 0.4991, 0.76, 0.8752], ["Hf", 0.4354, 0.0546, 0.5827], ["O", 0.9522, 0.8992, 0.9578], ["O", 0.4558, 0.9541, 0.7505], ["O", 0.0077, 0.1597, 0.8519], ["O", 0.4093, 0.5112, 0.4798], ["O", 0.9661, 0.717, 0.4032], ["O", 0.15, 0.3456, 0.7447], ["O", 0.7791, 0.4659, 0.906], ["O", 0.9727, 0.7239, 0.1268], ["Hf", 0.1615, 0.1506, 0.7295], ["O", 0.0502, 0.4571, 0.0071], ["O", 0.1773, 0.8053, 0.9739], ["O", 0.3443, 0.5015, 0.9851], ["O", 0.6302, 0.2218, 0.1378], ["O", 0.2455, 0.0214, 0.5992], ["O", 0.6776, 0.8595, 0.2022], ["Zr", 0.2038, 0.4639, 0.1147], ["Zr", 0.3543, 0.3566, 0.8606], ["Hf", 0.1436, 0.6507, 0.3547], ["Hf", 0.8866, 0.4125, 0.2953], ["O", 0.7982, 0.1635, 0.5488], ["O", 0.7131, 0.6912, 0.9976], ["O", 0.5787, 0.4211, 0.3291], ["Zr", 0.0697, 0.3885, 0.5877], ["O", 0.3549, 0.3793, 0.2342], ["Zr", 0.5781, 0.8876, 0.3768], ["Zr", 0.5982, 0.7949, 0.7033], ["O", 0.9571, 0.9192, 0.7237], ["O", 0.1505, 0.5461, 0.5142], ["O", 0.8791, 0.4093, 0.6673], ["O", 0.3951, 0.9584, 0.4142], ["O", 0.4615, 0.203, 0.4608], ["O", 0.1369, 0.1008, 0.3544], ["O", 0.5746, 0.1575, 0.6791], ["Zr", 0.3059, 0.6353, 0.6045], ["Hf", 0.591, 0.8314, 0.0438], ["O", 0.3484, 0.2159, 0.7031], ["O", 0.0541, 0.5136, 0.2598], ["O", 0.6768, 0.0024, 0.0016], ["Hf", 0.4742, 0.5532, 0.224], ["O", 0.4823, 0.6986, 0.5967], ["O", 0.2352, 0.761, 0.4836], ["O", 0.7923, 0.4885, 0.4343], ["O", 0.9404, 0.6462, 0.8812], ["Hf", 0.2026, 0.9394, 0.4309], ["Zr", 0.7263, 0.2756, 0.6683], ["O", 0.2311, 0.7517, 0.7469], ["O", 0.8059, 0.5879, 0.2188], ["O", 0.0078, 0.9549, 0.484], ["O", 0.2255, 0.2793, 0.9802], ["O", 0.3529, 0.1492, 0.2198], ["Zr", 0.6166, 0.5528, 0.4775], ["O", 0.9077, 0.9506, 0.2174], ["Zr", 0.8629, 0.0287, 0.8693], ["O", 0.768, 0.8559, 0.4196], ["Zr", 0.3259, 0.8615, 0.8729], ["O", 0.7479, 0.7038, 0.6018], ["O", 0.5486, 0.3889, 0.8675], ["O", 0.5918, 0.4666, 0.0882], ["O", 0.2416, 0.0326, 0.8625], ["O", 0.4192, 0.9466, 0.0224], ["Zr", 0.3081, 0.1105, 0.0435], ["Hf", 0.8462, 0.7662, 0.2654], ["Zr", 0.4124, 0.3541, 0.5761], ["Hf", 0.697, 0.3232, 0.0015], ["O", 0.9801, 0.6808, 0.6638], ["Hf", 0.7563, 0.0683, 0.1772], ["O", 0.7092, 0.9356, 0.7831], ["O", 0.3551, 0.4819, 0.7155], ["O", 0.6466, 0.6129, 0.7714], ["O", 0.8438, 0.2059, 0.2921], ["O", 0.281, 0.6052, 0.2263], ["Zr", 0.9491, 0.1356, 0.4376], ["O", 0.043, 0.1927, 0.5942], ["Zr", 0.8798, 0.5677, 0.0435], ["O", 0.7297, 0.1968, 0.8459]]}, "run_times": ["r²SCAN and HSE06 on the channel in our DFT code, 2 runs (3 to 12 atoms): 8 to 30 s each on 16 vCPUs (AMD EPYC, Intel Xeon).", "melt, quench and vibrations of the glass with PET-MAD, 6 runs (99 atoms): 1,718 to 1,877 s each on 4 vCPUs (AMD EPYC).", "r²SCAN relaxation of the glass in our DFT code, 6 runs (99 atoms): 141 to 843 s each on 16 vCPUs (AMD EPYC, Intel Xeon).", "levels of the glass in our DFT code, once with HSE06 and twice with dielectric-dependent PBE0, 6 runs (99 atoms): 269 to 452 s each on 16 vCPUs (AMD EPYC).", "melt and quench of the film with PET-MAD, 16 runs (117 atoms): 1,356 to 2,166 s each on 4 vCPUs (AMD EPYC).", "relaxation of the sheet on the film with PET-MAD and D3, 16 runs (153 atoms): 486 to 615 s each on 4 vCPUs (AMD EPYC).", "r²SCAN+rVV10 relaxation of the stack in our DFT code, 16 runs (153 atoms): 66 to 171 s each on 16 vCPUs (AMD EPYC, Intel Xeon)."]}